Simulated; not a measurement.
{"film": "amorphous In–Ga–Zn oxide (In:Ga:Zn = 3:2:1)", "defect": "an oxygen vacancy", "method": "Plane-wave PAW DFT in VASP 6.6.1, with the potentials In_d, Ga_d_GW, Zn, O and H, at 450 eV, in a periodic amorphous cell of about 72 metal atoms, made self-consistent at the one k-point (¼, ¼, ¼). Each run begins with a rough one in PBEsol, which in a charged cell gives a BRMIX warning, as it starts from neutral atoms. Every run is a single point at a structure that r²SCAN relaxed in our DFT code, in a cell that a learned potential had quenched. A defect's structure is a minimum from a search about one site. It needn't be the lowest there, nor its charge the stable one. The cell has one defect for about 100 O, and a uniform background cancels any charge. Its O are matched to the perfect film's by the least movement, which also names any vacant site, and a distance from the defect is from the nearest of that site and its H. r²SCAN and LAK are meta-GGAs, and HSE06 is a screened hybrid. A shift is a core electron's binding energy, as XPS sees it, less its element's mean in the perfect cell. An initial-state shift has no hole, and is that of the depth of r²SCAN's 1s level, for the metals too. A shift with the hole comes from the cost in total energy of taking an electron from one atom's O 1s, In 3d, Ga 2p or Zn 2p shell and out of the cell, while the valence electrons relax, without spin, and the atoms and the other core electrons are held. That cost less the 1s level's depth is set against its mean over eight O, or two atoms of that metal, drawn at random from the perfect cell, and the difference is added to the initial-state shift. A defect's cell is aligned with the perfect one on the levels of the half of the atoms that lie furthest from the defect. The atoms described are any hydroxyl's O, the nearest metal to any H on metal and, where electrons are trapped, the nearby metal or pair of metals whose spheres gain most s electrons in r²SCAN. Beside an H, those must also match the metals that hold the electrons in our DFT code. If that leaves no O or no metal, the most changed one is added, which is that within 4 Å whose 1s level the defect moves most, up or down. In, Ga and Zn count as bonded to O within 2.65, 2.35 and 2.5 Å, and to H within 2.45, 2.2 and 2.25, and H to O within 1.3.", "film's_making": "The film is modelled by 8 cubic, periodic and stoichiometric cells of 174 atoms, with no surface and no hydrogen of their own. A learned potential cooled each from a melt, at 10 K/ps from 1,900 to 700 K, at no pressure. r²SCAN relaxed the cells to zero pressure, though a cube keeps a shear stress of about 1 GPa, and aged them: it put a vacancy (neutral, and +2) or a proton at each O, or a hydride beside each metal atom, relaxed, undid that and relaxed again, and kept any form that was over 0.04 eV lower with no O–O or metal–metal bond. A wider search can still find lower ones. A sputtered or ALD film isn't made so, and its structure may differ.", "known_errors": "An initial-state shift can have the wrong sign beside a defect: in our first 450 or so defects, r²SCAN's hole added 0.4 to 1.0 eV at a hydroxyl, and took 0.3 to 1.0 eV from a metal with trapped electrons, 0.2 ± 0.1 from a hydride's metal and 0.1 ± 0.2 from an O beside a vacancy. Beside a charged defect that was alone, with no free carriers, the shifts would be roughly 0.2 eV higher for each positive charge and lower for each negative one, which can be 100% of them, and that isn't added. The few drawn atoms leave the zero of the shifts with a hole unsure by about 0.04 eV, or 8% of a shift of 0.5 eV. In five defects' cells, a cutoff of 600 eV or four k-points moved r²SCAN's shifts by at most 0.01 eV, or 2% of their mean size. Between gases, such shifts were within about 5% of those of PySCF with all electrons, though each metal had only two or three gases. No larger cell was tried, and no second code has repeated a film.", "lab_check": "Against hydroxyls' measured O 1s shifts in eight crystalline hydroxides and oxyhydroxides, r²SCAN's were 14% (0.16 eV) off on average, mostly too small, which passes our bar of 25%. LAK's and HSE06's were 12% off. In amorphous InGaZnO₄, ZnGa₂O₄ and ZnAl₂O₄, seven separations of O 1s from a metal's line, less the same in that metal's own oxide, were 92% (0.23 eV) off in r²SCAN, which misses that bar, though the sources themselves scatter by 0.1 to 0.3 eV. The shifts of metal–metal bonds in GaSe and InSe had the right sign and were 33% too small, but are too few for a test. No shift at a vacancy or a hydride was checked.", "series": "XPS shifts: oxygen vacancies in amorphous In–Ga–Zn oxide (In:Ga:Zn = 3:2:1)", "cell": {"name": "cell 6, site 118", "atoms_with_no_defect": "In36 Ga24 Zn12 O102", "side_Å": 13.09, "film's_density_g/cm³": 6.15}, "charge": "0", "metals_about_the_vacant_site_in_the_perfect_film": "GaZn3", "atoms_within_4_Å_of_the_defect_or_described_below,_by_their_numbers_in_this_cell,_xyz_in_Å": "the vacant site: 0.00 0.00 0.00; Zn 69: -0.94 0.38 -1.19; Ga 54: 1.48 -0.21 -0.85; Zn 60: 1.09 1.50 1.39; Zn 62: -0.50 -0.97 2.21; O 92: 0.50 -2.20 1.18; O 113: 2.55 0.86 0.35; O 120: -0.42 2.58 0.99; O 79: -0.89 -1.64 -2.08; O 142: -2.51 1.28 -0.49; O 133: 0.73 0.31 2.86; O 99: 1.95 -2.01 -1.16; In 32: 0.05 -3.09 -0.67; O 158: 1.93 0.28 -2.66; O 87: -0.77 1.14 -3.07; Ga 40: -2.24 2.37 0.93; O 156: -2.27 -1.63 2.25; In 13: 0.06 -0.72 -3.78", "about_this_form": ["In r²SCAN this form's highest filled level lies 0.3 to 0.7 eV under the conduction edge. "], "atoms": [{"line": "O 1s of atom 142", "is": "the most changed O within 4 Å", "neighbours_(and_how_many_O_each_metal_has)": "Ga at 1.81 Å (4 O), Zn at 1.94 Å (3 O), In at 2.09 Å (5 O)", "from_the_defect_Å": 2.86, "in_the_perfect_film": "Ga at 1.79 Å (4 O), Zn at 2.01 Å (5 O), In at 2.06 Å (5 O)", "moved_from_there_Å": 0.43, "initial-state_shift_in_r²SCAN_eV": 0.05, "of_which_the_change_from_the_perfect_film_eV": 0.36, "shift_with_the_hole_eV": {"r²SCAN": 0.15, "LAK": 0.12, "HSE06": 0.12}}, {"line": "Ga 2p of atom 54", "is": "a metal with a share of the trapped electrons", "neighbours": "O at 1.89, 1.93 and 1.93 Å; nearest metal Zn at 2.51 Å", "from_the_defect_Å": 1.71, "in_the_perfect_film": "O at 1.84, 1.85, 1.87 and 1.88 Å; nearest metal Zn at 2.82 Å", "moved_from_there_Å": 0.22, "s_electrons_gained_in_r²SCAN": 0.11, "initial-state_shift_in_r²SCAN_eV": -0.12, "of_which_the_change_from_the_perfect_film_eV": -0.07, "shift_with_the_hole_eV": {"r²SCAN": -0.74, "LAK": -0.79, "HSE06": -0.82}}, {"line": "Zn 2p of atom 69", "is": "a metal with a share of the trapped electrons", "neighbours": "O at 1.94, 2.04 and 2.21 Å; nearest metal Ga at 2.51 Å", "from_the_defect_Å": 1.56, "in_the_perfect_film": "O at 1.98, 2.01, 2.04, 2.12 and 2.22 Å; nearest metal In at 3.06 Å", "moved_from_there_Å": 0.58, "s_electrons_gained_in_r²SCAN": 0.1, "initial-state_shift_in_r²SCAN_eV": 0.61, "of_which_the_change_from_the_perfect_film_eV": 1.11, "shift_with_the_hole_eV": {"r²SCAN": -0.16, "LAK": -0.23, "HSE06": -0.23}}], "other_atoms_within_4_Å": {"columns": "the atom (and its neighbours), its distance from the defect in Å, its initial-state shift in r²SCAN, and the change in that from the perfect film, in eV", "rows": ["Zn 60 (4 O, was 5 O) 2.32 0.20 0.51", "Zn 62 (3 O, was 4 O) 2.47 0.48 0.81", "O 92 (In2Zn) 2.55 -0.70 0.11", "O 113 (Ga2Zn) 2.72 0.28 -0.01", "O 120 (InGaZn) 2.79 0.00 0.10", "O 79 (In3Zn) 2.79 -0.10 0.13", "O 133 (GaZn2) 2.97 0.05 0.32", "O 99 (In2Ga) 3.03 -0.41 -0.24", "In 32 (6 O) 3.16 0.00 -0.02", "O 158 (In3Ga) 3.30 -0.01 -0.31", "O 87 (In3Zn) 3.37 -0.21 -0.03", "Ga 40 (4 O) 3.39 -0.09 0.19", "O 156 (InGaZn) 3.59 0.20 0.21", "In 13 (6 O) 3.85 0.14 0.12"]}, "initial-state_shifts_in_r²SCAN_of_the_cell's_101_O": {"mean_change_from_the_perfect_film_of_the_10_within_4_Å_eV": 0.06, "greatest_eV": {"here": 0.99, "at_the_same_sites_in_the_perfect_film": 0.77}, "number_over_+0.8_eV": {"here": 2, "at_the_same_sites_in_the_perfect_film": 0}}, "mean_seconds_for_one_hole_on_16_vCPUs,_with_the_last_two_starting_from_r²SCAN's_orbitals": {"the start in PBEsol": 198, "r²SCAN": 288, "LAK": 378, "HSE06": 2240}, "run_times": ["r²SCAN ground state, with core levels and field gradients, in VASP, 2 runs (173 to 174 atoms): 574 to 906 s each on 16 vCPUs (AMD EPYC, Intel Xeon).", "single points with a core hole in r²SCAN, then LAK, then HSE06, in VASP, 3 runs (173 atoms): 2,458 to 4,046 s each on 16 vCPUs (AMD EPYC, Intel Xeon).", "LAK ground state, with core levels and field gradients, in VASP (173 atoms): 1,092 s on 16 vCPUs (AMD EPYC).", "HSE06 ground state, with core levels and field gradients, in VASP (173 atoms): 3,156 s on 16 vCPUs (AMD EPYC)."]}